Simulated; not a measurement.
{"formula": "CaMgAuGa", "space_group": "C2/m", "property": "relaxed structure and formation energy", "method": {"name": "r²SCAN", "program": "our DFT code", "known_error": "On alloys and other crystals with few anions or none in our tests, it missed measured formation enthalpies by 0.05 eV per atom and volumes by 1.5% on average. Its competing phases and elements may have used any of our builds. Put on one zero, their energies agreed within 0.13 meV per atom in nine of ten, but about one magnetic run in fifty ended in another state."}, "notes": ["A learned potential took the relaxation's first steps, and DFT finished it. No distortion of lower symmetry was looked for, except any that an order of spins or orbitals brings, so the crystal may be unstable against one.", "The values with spin–orbit coupling rest on a further run, with no atom moved. All the others leave it out. In our tests on six compounds, our DFT code and VASP differed by 0.01 eV per atom on average in the coupling's effect on the formation energy.", "The hull is built from a list of measured and predicted phases of these elements, in the same method. Most of those were relaxed by a learned potential and then loosely by DFT, which in a few left the potential's cell as it was.", "In our tests the cohesive energies of 22 transition metals missed by 0.4 eV per atom on average, and a compound carries its elements' errors in proportion.", "The states at the Fermi level are averaged over about 0.1 eV.", "The formation energy is relative to fcc Ca, hcp Mg, fcc Au and α-Ga.", "Our list of phases has no other structure of this formula, so none was compared."], "values": {"formation_energy_eV_per_atom": -0.59, "energy_above_hull_meV_per_atom": 54, "cohesive_energy_eV_per_atom": 3.1, "band_gap_eV": 0.0, "states_at_fermi_level_per_eV_per_atom": 0.38, "unenhanced_sommerfeld_coefficient_mJ_per_K2_per_mol_of_atoms": 0.9, "density_g_per_cm3": 6.34, "volume_Å3_per_atom": 21.67, "magnetic_order": "none", "formation_energy_with_spin_orbit_eV_per_atom": -0.607, "band_gap_with_spin_orbit_eV": 0.0, "states_at_fermi_level_with_spin_orbit_per_eV_per_atom": 0.39, "dimensions_of_bonding": 3, "is_polar": false, "nearest_neighbours_Å": {"Ga–Ga": 2.68, "Au–Ga": 2.69, "Mg–Au": 2.75, "Ca–Au": 3.01}, "neighbours": {"Ca": "4 Au (1 at 3.01, 2 at 3.10 and 1 at 3.53 Å), 5 Ga (2 at 3.11, 1 at 3.20 and 2 at 3.35 Å) and 5 Mg (1 at 3.38, 2 at 3.53 and 2 at 3.55 Å)", "Mg": "3 Au (1 at 2.75 and 2 at 2.89 Å), 1 Ga at 2.83 Å, 3 Mg (2 at 3.08 and 1 at 3.37 Å) and 5 Ca (1 at 3.38, 2 at 3.53 and 2 at 3.55 Å) [distorted cuboctahedron]", "Au": "3 Ga (2 at 2.69 and 1 at 2.78 Å), 3 Mg (1 at 2.75 and 2 at 2.89 Å) and 4 Ca (1 at 3.01, 2 at 3.10 and 1 at 3.53 Å)", "Ga": "1 Ga at 2.68 Å, 3 Au (2 at 2.69 and 1 at 2.78 Å), 1 Mg at 2.83 Å and 5 Ca (2 at 3.11, 1 at 3.20 and 2 at 3.35 Å)"}, "shortest_distances_of_other_pairs_Å": {"Ca–Ca": 3.79}, "lowest_mixture_of_other_formulas": [{"formula": "Ca2Mg12Au7", "space_group": "P-6", "share_of_atoms": 0.35, "formation_energy_eV_per_atom": -0.562, "structure_is_from": "Alexandria"}, {"formula": "CaGa2", "space_group": "P6_3/mmc", "share_of_atoms": 0.25, "formation_energy_eV_per_atom": -0.601, "structure_is_from": "the Materials Project"}, {"formula": "CaAuGa", "space_group": "Imm2", "share_of_atoms": 0.25, "formation_energy_eV_per_atom": -0.776, "structure_is_by_analogy": true}, {"formula": "CaMgAu", "space_group": "Pnma", "share_of_atoms": 0.15, "formation_energy_eV_per_atom": -0.685, "structure_is_from": "OQMD"}], "energy_above_that_mixture_meV_per_atom": 54}, "structure": {"cell": {"a": 10.291, "b": 4.499, "c": 7.522, "beta": 95.49}, "sites": [["Ca", "4i", 0.0737, 0, 0.2782], ["Mg", "4i", 0.3465, 0, 0.0607], ["Au", "4i", 0.2184, 0, 0.7224], ["Ga", "4i", 0.3734, 0, 0.4393]], "relaxed_in": "r²SCAN", "before_relaxation": {"source": "a calculated one from the Open Quantum Materials Database", "space_group": "C2/m", "cell": {"a": 10.367, "b": 4.524, "c": 7.57, "beta": 94.85}, "sites": [["Ca", "4i", 0.0734, 0, 0.2751], ["Mg", "4i", 0.3493, 0, 0.0596], ["Au", "4i", 0.2187, 0, 0.7255], ["Ga", "4i", 0.3734, 0, 0.4404]]}}, "notes_on_the_results": {"notes": ["The CaAuGa in the mixture lies 7 meV per atom below a measured form, which is in space group Pnma (COD 1510615).", "No moments survive from a start with parallel spins."]}, "run_times": {"relaxation_and_ground_state": ["The learned potential PET-MAD, first guess at the structure, which DFT may not use (8 atoms): 9 s on 4 vCPUs (AMD EPYC).", "Our DFT code, r²SCAN single point, 3 runs (8 atoms): from 13 s (200 k-points, light settings) to 24 s (200 k-points, spin-polarised, light settings) on 4 vCPUs (Intel Xeon), summing to 55 s.", "Our DFT code, r²SCAN single point (8 atoms, 576 k-points): 11 s on 16 vCPUs (AMD EPYC).", "Our DFT code, r²SCAN relaxation, 2 runs (8 atoms): 8 s (240 k-points, 5 steps) and 12 s (576 k-points, 3 steps) on 16 vCPUs (AMD EPYC).", "Our DFT code, r²SCAN single point with band energies (8 atoms, 240 k-points, bands at 396 k-points): 10 s on 16 vCPUs (AMD EPYC).", "Our DFT code, r²SCAN single point with density of states (8 atoms, 108 k-points, 864-point k-mesh for the density of states): 17 s on 16 vCPUs (Intel Xeon).", "Our DFT code, r²SCAN+SOC single point with density of states (8 atoms, 108 k-points, 864-point k-mesh for the density of states): 29 s on 16 vCPUs (AMD EPYC).", "Together these used 27 vCPU-minutes."]}}